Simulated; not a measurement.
{"formula": "ZnTa2O6", "space_group": "P4_2/mnm", "property": "point defect", "of": {"defect": "W on Ta's site"}, "method": {"name": "DD-RSH-CAM supercell at one k-point, with the atoms held where r²SCAN left them after a search in PBEsol, and corrected for its size, with a higher spin's energy counted from its closed shell's by a second code", "program": "VASP 6.6.1, with our DFT code for the band gap and the permittivities, our DFT code for the energy of a higher spin against its closed shell, and pydefect 0.10.1 for the correction", "known_error": "Seventeen donors' levels were 0.19 eV from measured ones on average, but the six deeper than 0.1 eV were 0.4 off and the worst 1.7. None of those checks against measurement had a state whose energy was counted from its closed shell's by a second code, as one is here."}, "notes": ["Charges from +1 to −3 were calculated, in a supercell of 72 atoms whose images lie 9.5 Å apart. There, at one mean-value k-point, away from Γ, VASP relaxed 17 defect structures with PBEsol, and then, with r²SCAN, the best at each charge that the defect held. A relaxation stops, often at its first step in the second functional, once it is predicted to gain under 4 meV more in the first or 8 meV in the second, and that gain is counted. One that runs out of steps may have up to 50 meV left. The size correction (after Kumagai and Oba) uses a static permittivity of 38 to 40 by axis.", "Where W has a partly filled d or f shell, its levels are less sure, since its structures and spins are r²SCAN's, and a hybrid too can misplace such a shell.", "The remaining notes are on the crystal's structure and ground state.", "In a wide-gap oxide of Ti, V, Nb, Ta, Mo or W, the gap in r²SCAN is typically 0 to 15% below the measured edge of absorption, by our tests."], "caution": "Some of these results are doubtful; see the notes after them.", "structure": {"cell": {"a": 4.739, "c": 9.188}, "sites": [["Zn", "2a", 0, 0, 0], ["Ta", "4e", 0, 0, 0.332], ["O", "4f", 0.3109, 0.3109, 0], ["O", "8j", 0.2957, 0.2957, 0.323]], "relaxed_in": "r²SCAN", "starting_structure": "a calculated one from the Materials Cloud three-dimensional crystals database, as copied in the data set Massive Atomic Diversity"}, "values": {"host_band_gap_eV": 5.46, "stable_charges": [1, 0, -1, -2, -3], "transition_levels": [{"charges": "+1/0", "above_valence_band_eV": 3.49, "below_conduction_band_eV": 1.97}, {"charges": "0/-1", "above_valence_band_eV": 4.3, "below_conduction_band_eV": 1.16}, {"charges": "-1/-2", "above_valence_band_eV": 4.41, "below_conduction_band_eV": 1.05}, {"charges": "-2/-3", "above_valence_band_eV": 5.04, "below_conduction_band_eV": 0.42}]}, "ground_state": {"method": "r²SCAN", "program": "our DFT code", "energy_above_hull_meV_per_atom": 7, "magnetic_order": "none"}, "notes_on_the_results": {"notes": ["VASP then ran DD-RSH-CAM on five of the defect's structures and on the perfect cell, with the atoms held. Those are the states that were stable in r²SCAN or might become so, and the hybrid hasn't tested any other charge. The valence-band top is the perfect cell's highest level, moved by r²SCAN's step from its k-point to the true top, and the gap of 5.5 eV is DD-RSH-CAM's by our DFT code. These values leave out spin–orbit coupling, which narrows the ground state's gap by 0.02 eV. DD-RSH-CAM's share of exact exchange falls from 100% at short range to 20% at long range, which is the inverse of the crystal's electronic permittivity, and is half way between at 0.3 Å. Where a band edge is made of d levels whose shell isn't full, DD-RSH-CAM's gap can be far too wide: by 1 to 3 eV in the monoxides from MnO to NiO (Liu et al., 2020, J. Phys.: Condens. Matter 32, 015502). In our tests it is 0.7 eV too wide in TiO₂, whose shell is empty, and in LiCoO₂, whose cobalt has no moment, it is 6.5 eV where HSE06 gives 4.2.", "As the Fermi level rises through the gap, the defect's charge goes from +1 to 0, then −1, then −2, then −3. (+1/0) lies 3.49 eV above the valence-band top and 1.97 eV below the conduction-band bottom. (0/−1) lies 4.30 eV above the valence-band top and 1.16 eV below the conduction-band bottom. (−1/−2) lies 4.41 eV above the valence-band top and 1.05 eV below the conduction-band bottom. (−2/−3) lies 5.04 eV above the valence-band top and 0.42 eV below the conduction-band bottom.", "At a charge of +1, it has 6 O at 1.90 to 1.95 Å, where Ta had 6 O at 1.99 Å. At a charge of 0, with one unpaired electron and 83% of the atoms' spin on one W, it has 6 O at 1.91 to 2.02 Å, where Ta had 6 O at 1.99 Å. At a charge of −1, it has 6 O at 1.91 to 2.09 Å, where Ta had 6 O at 1.99 Å. At a charge of −2, with one unpaired electron and 73% of the atoms' spin on one W, it has 6 O at 1.98 to 2.11 Å, where Ta had 6 O at 1.99 Å. At a charge of −3, with two unpaired electrons and 64% of the atoms' spin on one W, it has 6 O at 2.01 to 2.12 Å, where Ta had 6 O at 1.99 Å.", "Where a closed shell's last filled and first empty orbitals lay close in energy and were at least partly localised, our DFT code relaxed it in r²SCAN both without spin and as a triplet. For the charge of −3, where they lay 0.28 eV apart, the triplet was then relaxed in VASP too, and there it lies 0.15 eV lower than the closed shell, and so takes its place. Our DFT code then ran DD-RSH-CAM on both spins, each held at its own structure in r²SCAN. The higher spin's energy is VASP's for the closed shell plus our DFT code's difference, and its atoms' spins are our DFT code's, by Hirshfeld's partition. In DD-RSH-CAM the triplet at −3 is 0.21 eV lower than the closed shell, and takes its place. No state with opposed spins and no net moment was sought.", "At a charge of −3, DD-RSH-CAM leaves a force of 1.2 eV/Å, net of any in the perfect cell, on an atom, so that state might gain up to some tenths of an eV by relaxing.", "Each charge's spin was chosen in PBEsol, unless a triplet was run as above, and at a k-point that splits degenerate levels, so a higher one may be the true one. Only the nearest neighbours are listed, so longer bonds may be left out.", "The charge −1 is stable by only 0.06 eV, which is within this method's error, so it may not be stable at all. In the study in r²SCAN, the last electron at a charge of −3 is bound hardly more deeply, if at all, than one that traps itself in the perfect crystal, which gains 0.41 eV with its self-interaction avoided. So it may belong or pass to the host, and that charge may not be stable.", "The remaining notes are on the crystal's structure and ground state.", "The crystal lies 7 meV per atom above another structure of this formula, a measured one (COD 2002311) in space group Pbcn."]}, "run_times": {"this_property": ["Our DFT code, r²SCAN DFPT permittivity and Born charges with their ground state (18 atoms, 75 k-points, further k-points of its own for the field's response): 8 s on 16 vCPUs (AMD EPYC).", "Our DFT code, RPA@r²SCAN dielectric matrix at one q-point with its ground state (18 atoms, 4 k-points, 861 empty bands, 150 eV screening cutoff): 20 s on 16 vCPUs (AMD EPYC).", "Our DFT code, DD-RSH-CAM single point (18 atoms, 32 k-points): 27 s on 16 vCPUs (AMD EPYC).", "Our DFT code, DD-RSH-CAM's screened stand-in single point with band energies (18 atoms, 32 k-points, bands at 1 k-point): 44 s on 16 vCPUs (AMD EPYC).", "Our DFT code, r²SCAN single point (18 atoms, 75 k-points): 10 s on 4 vCPUs (AMD EPYC).", "Our DFT code, HSE06 single point with band energies (18 atoms, 32 k-points, bands at 1 k-point): 25 s on 16 vCPUs (AMD EPYC).", "Our DFT code, r²SCAN single point with band energies (18 atoms, 108 k-points, bands at 4 k-points): 9 s on 4 vCPUs (AMD EPYC).", "Our DFT code, r²SCAN DFPT Γ-point phonons, permittivity and Born charges with their ground state (18 atoms, 75 k-points, further k-points of its own for the field's response): 22 s on 16 vCPUs (AMD EPYC).", "pydefect, finite-size charge corrections, 25 runs: 2 to 4 s each on 4 vCPUs, summing to 64 s.", "Our DFT code, r²SCAN relaxation of a supercell's atoms, to compare its spins, 2 runs (72 atoms, 1 k-point): 49 s (2 steps) and 2.4 min (spin-polarised, 3 steps) on 4 vCPUs (Intel Xeon).", "Our DFT code, DD-RSH-CAM single point of a supercell, to compare its spins, 2 runs (72 atoms, 1 k-point): 13 min and 19 min (spin-polarised) on 4 vCPUs (Intel Xeon).", "Its runs, timed or not, include those on the perfect crystal, and the semilocal search for the defect's structures."]}}